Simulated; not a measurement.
{"formula": "BaPdRuO6", "space_group": "P312", "property": "magnetic moments under pressure", "method": {"name": "r²SCAN, from cells of slightly less and more volume with the shape and atoms relaxed, at 0 K", "program": "dft", "known_error": "In our tests of r²SCAN on three strongly magnetic metals, the net moment's fall with pressure was within 12% of the measured one in two of them, but three times too small in YFe₂, and in 29 crystals whose d ln m/d ln V was 1 or more, another meta-GGA found no magnetic order in half, and typically differed by a factor of two in the rest."}, "notes": ["The remaining notes are on the crystal's structure and ground state.", "Without a U, r²SCAN can turn an insulating oxide or halide with moments into a metal.", "r²SCAN can give a metal moments that are too large, or that the real one lacks, and can choose the wrong order."], "caution": "Some of these results are doubtful; see the notes after them.", "structure": {"cell": {"a": 5.226, "c": 5.678}, "sites": [["Ba", "1a", 0, 0, 0], ["Pd", "1d", "1/3", "2/3", 0.5], ["Ru", "1f", "2/3", "1/3", 0.5], ["O", "6l", 0.3882, 0.0092, 0.6896]], "relaxed_in": "r²SCAN", "starting_structure": "a calculated one from the Alexandria database"}, "values": {"log_moment_slope_with_log_volume": 0.04, "hydrostatic_bulk_modulus_GPa": 87.6}, "ground_state": {"method": "r²SCAN", "program": "dft", "energy_above_hull_meV_per_atom": 43, "magnetic_order": "ferromagnetic"}, "notes_on_the_results": {"notes": ["With 2% less and more volume (steps of 0.02 in ln V), and the shape and atoms relaxed, in the same magnetic order, the pressure changes by +1.83 and −1.68 GPa, which is a bulk modulus of 87.6 GPa. Each 1% of volume changes a by 0.18% and c by 0.65%.", "The integral of the spin density's size, which is 0.24 μB per atom, changes by −0.09% when squeezed and by +0.08% when stretched, so d ln m/d ln V is 0.04. The net moment doesn't change.", "Its elastic constants didn't settle whether the structure is mechanically stable, and these results are for it with its symmetry kept.", "The remaining notes are on the crystal's structure and ground state.", "A distortion to a lower symmetry strains the crystal by up to 1.0% and shifts atoms by up to 0.03 Å, which is averaged out in the structure that is given.", "The ground state leaves out spin–orbit coupling, which is strong on Ru, and can change or remove the moments, and with them the order and any gap."]}, "run_times": {"this_property": ["r²SCAN relaxation in a fixed cell, 7 runs (9 atoms, 672 k-points, spin-polarised): from 41 s (4 steps) to 2.5 min (6 steps) on 16 vCPUs (AMD EPYC), summing to 8.5 min."]}}